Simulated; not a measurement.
{"formula": "YCu2In", "space_group": "Pmma", "property": "relaxed structure and formation energy", "method": {"name": "r²SCAN", "program": "dft", "known_error": "On alloys and other crystals with few anions or none in our tests, it missed measured formation enthalpies by 0.05 eV per atom and volumes by 1.5% on average. Its competing phases and elements may have used any of our builds. Put on one zero, their energies agreed within 0.13 meV per atom in nine of ten, but about one magnetic run in fifty ended in another state."}, "notes": ["A learned potential took the relaxation's first steps, and DFT finished it. No distortion of lower symmetry was looked for, except any that an order of spins or orbitals brings, so the crystal may be unstable against one.", "The hull is built from a list of measured and predicted phases of these elements, in the same method. Most of those were relaxed by a learned potential and then loosely by DFT, which in a few left the potential's cell as it was.", "In our tests the cohesive energies of 22 transition metals missed by 0.4 eV per atom on average, and a compound carries its elements' errors in proportion.", "The states at the Fermi level are averaged over about 0.1 eV.", "A label such as Cu1 counts that element's sites, in the structure's order.", "The formation energy is relative to hcp Y (ferromagnetic in r²SCAN, unlike the real metal; the moments lower that metal by about 40 meV per Y atom), fcc Cu and tetragonal In."], "structure": {"cell": {"a": 4.998, "b": 4.199, "c": 7.092}, "sites": [["Y", "2e", 0.25, 0, 0.2945], ["Cu", "2b", 0, 0.5, 0], ["Cu", "2e", 0.25, 0, 0.9024], ["In", "2f", 0.25, 0.5, 0.6525]], "relaxed_in": "r²SCAN", "before_relaxation": {"source": "a calculated one from the Alexandria database", "space_group": "Pmma", "cell": {"a": 5.095, "b": 4.186, "c": 7.176}, "sites": [["Y", "2e", 0.25, 0, 0.2926], ["Cu", "2b", 0, 0.5, 0], ["Cu", "2e", 0.25, 0, 0.9007], ["In", "2f", 0.25, 0.5, 0.6494]]}}, "values": {"formation_energy_eV_per_atom": -0.366, "energy_above_hull_meV_per_atom": 36, "cohesive_energy_eV_per_atom": 3.94, "band_gap_eV": 0.0, "states_at_fermi_level_per_eV_per_atom": 0.56, "unenhanced_sommerfeld_coefficient_mJ_per_K2_per_mol_of_atoms": 1.31, "density_g_per_cm3": 7.38, "volume_Å3_per_atom": 18.61, "magnetic_order": "none", "dimensions_of_bonding": 3, "is_polar": false, "nearest_neighbours_Å": {"Cu–Cu": 2.5, "Cu–In": 2.75, "Y–Cu": 2.78}, "neighbours": {"Y": "7 Cu (1 at 2.78, 2 at 2.86 and 4 at 3.21 Å) and 6 In at 3.29 Å", "Cu1": "6 Cu (2 at 2.50 and 4 at 2.54 Å), 2 In at 2.76 Å and 4 Y at 3.21 Å [icosahedron]", "Cu2": "6 Cu (4 at 2.54 and 2 at 2.86 Å), 2 In at 2.75 Å and 3 Y (1 at 2.78 and 2 at 2.86 Å)", "In": "4 Cu (2 at 2.75 and 2 at 2.76 Å), 6 Y at 3.29 Å and 2 In at 3.31 Å"}, "shortest_distances_of_other_pairs_Å": {"Y–Y": 3.84}, "lowest_mixture_of_other_formulas": [{"formula": "YCu4In", "space_group": "F-43m", "share_of_atoms": 0.5, "formation_energy_eV_per_atom": -0.304, "structure_is_from": "the Materials Project"}, {"formula": "YCuIn", "space_group": "P-62m", "share_of_atoms": 0.5, "formation_energy_eV_per_atom": -0.5, "structure_is_from": "the Materials Project"}], "energy_above_that_mixture_meV_per_atom": 36}, "measured": ["Measured on YInCu2 (Fm-3m): volume 17.98 Å³/atom (diffraction)."], "notes_on_the_results": {"notes": ["Another structure of this formula, a measured one (COD 1524632) in space group Fm-3m, lies 6 meV per atom above the crystal.", "No lower state came from starting with parallel or opposed spins."]}, "run_times": {"relaxation_and_ground_state": ["The learned potential PET-MAD, first guess at the structure, which DFT may not use (8 atoms): 8 s on 4 vCPUs (Intel Xeon).", "r²SCAN single point, 8 runs (8 atoms): from 15 s (224 k-points, light settings) to 72 s (224 k-points, spin-polarised, light settings) on 4 vCPUs, summing to 3.9 min.", "r²SCAN single point, 4 runs (16 atoms, spin-polarised, light settings): from 21 s to 25 s (both of those: 120 k-points) on 16 vCPUs (Intel Xeon), summing to 96 s.", "r²SCAN relaxation, 2 runs (8 atoms, 4 steps): 16 s (560 k-points) and 19 s (252 k-points) on 16 vCPUs (Intel Xeon).", "r²SCAN single point with band energies (8 atoms, 320 k-points, bands at 270 k-points): 16 s on 16 vCPUs (Intel Xeon).", "Together these used 55 vCPU-minutes."]}}